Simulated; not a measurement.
{"fragment": "Ni(cyclo[CCHCHCHCH])(CH2CHCH2)", "formula": "NiC8H9", "face": "NiSi(010)", "about": "Part of a network of reactions for the thermal atomic layer deposition of NiSi on itself. The slab was cut from the crystal at rev-vdW-DF2's lattice (a = 5.156, b = 3.364, c = 5.600 Å), and is 6.7 Å thick, with its lowest 40% of atoms held and Ni and Si outermost. In rev-vdW-DF2 its surface energy is 16% above that of the lowest face that was tried, (111), at chemical potentials midway between those of the film's equilibria with its two neighbouring solids. In rev-vdW-DF2's tests of this slab with Cl, CO and an adatom, a finer k-mesh than the energies' moved an energy of adsorption by up to 0.01 eV (0.9%), a wider cell (where the site was the same) by 0.05 eV (3.9%), and more held layers by 0.03 eV (2.3%), where the percentages are of those energies' mean size. Large adsorbates in the wide cell also shift the top atoms sideways, by up to 0.5 Å, which those tests don't cover. ", "method": "Plane-wave PAW DFT. rev-vdW-DF2 made the structures and vibrations, from starts that learned potentials proposed, and r²SCAN+rVV10, optB88-vdW and RPBE are single points on those structures. optB88-vdW is close kin to rev-vdW-DF2, so their agreement shows little, and RPBE has no dispersion, so it binds large fragments too weakly. A star marks what is adsorbed. Each fragment is alone in its cell on a clean face, where a film that grows is crowded and rough. Energies are electronic, with no zero-point energy unless they say so. The slab is Ni40Si40, with its lowest 32 atoms held, in a cell of 1.16 nm² by 25 Å, with a dipole correction. Its k-mesh is 2×2 shifted for structures and 3×3 shifted for energies, which are extrapolated from a Gaussian smearing of 0.2 eV. Each energy had a search for lower electronic states. rev-vdW-DF2's also tested for a magnet, and the other methods have spin only where it found one. Free molecules and solids were relaxed in rev-vdW-DF2 too, in cells and meshes of their own, and each method has one cutoff for them and the slab. Atoms count as bonded within 1.22 times the sum of their covalent radii plus 0.1 Å, and hollows of different stacking aren't told apart. Wavenumbers are with the slab held still, so by the reduced mass the stretch of a bond to one of its atoms is too low, by up to about half where that atom is much the lighter.", "search": "The learned potential PET-MAD relaxed 112 starts, which were made by docking it at random sites. It then tried 96 changes to the lowest. Another learned potential relaxed 144 more starts. DFT relaxed 5 of the proposed structures. Its state came from none of those searches' starts, but from a second search or a saddle's descent.", "known_errors": ["Against 9 binding energies of H, O and small molecules on Ru, Rh and Ir, derived from measurements, the mean absolute error was 0.33 eV (29% of the mean size) in rev-vdW-DF2, 0.49 (43%) in r²SCAN+rVV10, 0.33 (29%) in optB88-vdW and 0.29 (25%) in RPBE. In rev-vdW-DF2, all of them were too strong. RPBE's error is mostly that of NH₃ and two alkanes, which it binds too weakly or not at all. In rev-vdW-DF2, 7 differences between them of over 0.2 eV (0.61 on average) were 25% off, and 100% had the right sign. So rev-vdW-DF2 missed our pass mark (0.2 eV and 25%, with differences under 50% off and 85% right in sign). Trends between faces are barely tested. No measured case had a halogen, a precursor or a large ligand, or was on Mo or a compound.", "In all 26 whole reactions that were checked against tabulated enthalpies (of metal halides, carbonyls and RuO₄), all four methods put the way from the gaseous precursor to the film too far uphill, by a mean 1.6 to 1.9 eV a molecule (47% to 57% of the mean size). Their spread doesn't show this error, and how it's shared among the steps is unknown.", "A random 75 early fragments were searched again, about three times as hard and from another seed. In rev-vdW-DF2 that found a state over 0.1 eV lower (3% of a mean formation energy) in 6 of them, by at most 0.8 eV. The larger ones among them had had about 50 to 65 starts on PET-MAD, where later ones have 112."], "first_starts_that_became_something_else_on_PET-MAD": {"Ni(cyclo[C(CH2CHCH2)CHCHCHCH])*": 11, "Ni(cyclo[CCHCHCHCH])* + CH2CHCH2*": 2, "Ni(CH2CHCH)(Cp)*": 1, "Ni(CH2CHCH2)* + cyclo[CCHCHCHCH]*": 1}, "formation_energy_eV": {"reaction": "Ni(solid) + 8 CH4(g) → Ni(cyclo[CCHCHCHCH])(CH2CHCH2)* + 11.5 H2(g)", "rev-vdW-DF2": 6.94, "r²SCAN+rVV10": 7.59, "optB88-vdW": 6.98, "RPBE": 9.64, "range": "2.70 eV, 35% of their mean size (0.65 eV without RPBE)", "signs": "agree"}, "in_rev-vdW-DF2": {"bonded": "Ni to 1 Ni and 2 Si; C to 1 Si (×3); C to 1 Ni (×2)", "bonds_to_the_slab_Å": {"Ni1–Si(s)": [2.26, 2.27], "Ni1–Ni(s)": [2.56], "C7–Si(s)": [1.93], "C10–Si(s)": [2.09], "C13–Si(s)": [2.01], "C15–Ni(s)": [2.2], "C17–Ni(s)": [2.18]}, "own_bonds_Å": {"Ni1–C2": 2.0, "Ni1–C5": 2.05, "C2–C5": 1.41, "C5–C7": 1.5, "Ni1–C10": 1.98, "C10–C11": 1.41, "C11–C13": 1.46, "C13–C15": 1.5, "C10–C17": 1.48, "C15–C17": 1.4}, "bader_charge_e": -1.78, "bader_charges_e": {"Ni1": 0.1, "C2": -0.13, "C5": -0.11, "C7": -0.62, "C10": -0.53, "C11": -0.11, "C13": -0.49, "C15": -0.13, "C17": -0.1}, "work_function_eV": {"clean": 5.01, "with_it": 4.27}, "d_band_centre_of_the_bonded_atoms_when_clean_eV": -1.77, "largest_move_of_a_slab_atom_Å": 0.21, "poses_and_their_eV_above_it_on_the_structures_mesh": [["Ni to 1 Ni and 2 Si; C to 1 Si (×3); C to 1 Ni (×2)", 0.0], ["Ni to 2 Ni and 1 Si; C to 1 Si (×3); C to 1 Ni and 2 Si; C to 1 Ni", 0.28], ["Ni to 1 Si; C to 1 Si (×2)", 0.43], ["Ni to 3 Ni and 3 Si; C to 1 Si (×2); C to 1 Ni", 0.53], ["Ni to 1 Ni and 1 Si; C to 1 Si (×3); C to 1 Ni (×3)", 0.71]], "structure_Å": "Ni1 0.00 0.00 1.44; C2 0.21 0.88 3.23; H3 -0.33 0.24 3.93; H4 1.26 1.06 3.47; C5 -0.48 1.76 2.37; H6 -1.58 1.71 2.39; C7 0.06 3.06 1.85; H8 -0.34 3.90 2.45; H9 1.16 3.10 1.92; C10 0.62 -1.84 1.83; C11 0.10 -3.13 2.00; H12 -0.96 -3.40 2.02; C13 1.17 -4.13 1.97; H14 1.07 -5.09 2.49; C15 2.43 -3.33 2.09; H16 3.36 -3.74 2.47; C17 2.09 -1.98 1.93; H18 2.74 -1.14 2.18; Si(s) 1.54 0.81 0.00; Si(s) -0.51 -1.75 0.08; Ni(s) -2.04 -0.02 -0.09; Si(s) -0.53 3.38 0.04; Si(s) 1.53 -4.40 0.01; Ni(s) 3.05 -2.64 0.09"}, "notes_on_the_results": {"doubts": ["It has a ring that lies on the slab, and holds its Ni by only one carbon, so it's well on the way to splitting."]}, "run_times": ["a search for a fragment's poses with the learned potential PET-MAD (98 atoms): 1,423 s on 16 vCPUs (Intel Xeon).", "relaxations with a learned potential, and not DFT (98 atoms): 35 s on one shared H100.", "rev-vdW-DF2 relaxation of a slab, 6 runs (80 to 98 atoms): 40 to 527 s each on 16 vCPUs (AMD EPYC, Intel Xeon).", "rev-vdW-DF2 single point on a slab, with a search for lower electronic states, 3 runs (80 to 98 atoms): 38 to 996 s each on 16 vCPUs (Intel Xeon).", "r²SCAN+rVV10 single point on a slab, with a search for lower electronic states, 2 runs (80 to 98 atoms): 168 to 477 s each on 16 vCPUs (AMD EPYC, Intel Xeon).", "optB88-vdW single point on a slab, with a search for lower electronic states, 2 runs (80 to 98 atoms): 35 to 48 s each on 16 vCPUs (AMD EPYC).", "RPBE single point on a slab, with a search for lower electronic states, 2 runs (80 to 98 atoms): 28 to 57 s each on 16 vCPUs (AMD EPYC, Intel Xeon).", "rev-vdW-DF2 force constants of an adsorbate by finite differences in the DFT code, 3 runs (98 atoms): 431 to 1,072 s each on 16 vCPUs (AMD EPYC, Intel Xeon)."]}